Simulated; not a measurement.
{"property": "XPS core-level shifts at a defect", "host": "monoclinic HfO₂", "formula": "HfO2", "space_group": "P2_1/c", "defect": "P on a site of O", "symbol": "P_O(+1)", "charge": 1, "series": ["Core-level shifts of P in monoclinic HfO₂", "Core-level shifts of the host's atoms around a guest on a site of O in monoclinic HfO₂"], "method": "Every value is calculated by DFT, and not measured, in the plane-wave PAW program VASP 6.6.1. The cell has 144 sites, on a lattice from r²SCAN in our DFT code, with one mean-value k-point, a cutoff of 410 eV and the PAW files Hf_sv_GW, O and P_GW. The start is the lowest state of this charge in an earlier search of many sites, shapes and spins, in r²SCAN and HSE06. Its relaxation is in the meta-GGA r²SCAN, as a closed shell. That state's bonds, charges and core levels are used to choose at most three atoms, within 5.5 Å of the defect. On that structure, r²SCAN, the screened hybrid HSE06 and the GGA PBEsol give each one's binding energy as the difference of two total energies (ΔSCF), without and with a whole core hole. Its electron leaves the cell, the valence electrons relax, and the atoms and the other core electrons are held. The hole has no spin, and there is no spin–orbit coupling. Such an energy holds a constant of the PAW file, so only its shift is given, from a reference in the same supercell. Our own code aligns each cell with the perfect one by its far atoms' core levels, and takes out the potential of a charged defect's images, as Kumagai and Oba's point charges (Phys. Rev. B 89, 195205) in the crystal's calculated static permittivity. Bader charges are from critic2, with the smooth valence density summed in the whole density's basins, so they can differ from all-electron ones. The warm-ups start from neutral atoms' density, which in a charged cell draws a harmless warning from VASP's mixer (BRMIX).", "definitions": "A positive shift is to a higher binding energy. It's that between two peaks of one sample, with one Fermi level, in the limit of few defects. A defect that moves the Fermi level also moves all the peaks together, which isn't counted. A charged defect's own potential is counted, with no screening by free carriers or by a nearby defect of the other sign. The initial-state part is from the Kohn–Sham core level in the ground state, and the screening part is the rest, which is negative where the electrons screen the hole better than at the reference. The final state is the one that an SCF with a closed shell reached, and there are no satellites, widths or intensities. Few atoms lie beside a dilute defect, so a shift doesn't show that its peak could be seen. A small v is a vacancy.", "lab_check": "This method missed its lab check, whose mark was a mean miss of 25%. On 36 shifts of a host's atom with one or two known bonds changed, r²SCAN's mean miss was 0.63 eV, or 56% of the measured shifts' mean size (59% in HSE06 and 52% in PBEsol). Of the 34 that were measured at 0.3 eV or more, it gave 33 the right sign and 1 almost no shift, but it gave the smaller shift of Si–H in silicon the wrong sign. All are lines of O, C, Si, Ge or As, so no metal's line was checked, and none was measured at a lone defect in a bulk crystal. They are of the same bond at a surface, at an interface or in a film, where its strain, screening and charge differ. Our shift was too large in 13 of the 14 where our defect was charged (mostly O–H), and too small in 15 of the 22 where it was neutral. On 6 shifts between two forms of a guest, mostly in heavily doped or implanted samples, r²SCAN's mean miss was 2.55 eV (89%), with every sign right. Most of that miss is from two shifts in SiO₂ between forms of opposite charge, which it made about 2.5 times too large.", "known_error": "In our tests in r²SCAN, a cell about twice as large moved 35 shifts at 16 charged defects by a mean 0.02 eV (1.5% of their mean size) and at most 0.08, and 12 shifts at 6 neutral ones by a mean 0.04 eV (6%) and at most 0.15, at a deep defect in silicon. A cutoff of 600 eV with harder PAW files for the light elements moved 20 shifts by a mean 0.01 eV (0.7%). Like atoms' core levels in the perfect cells differ by up to 0.04 eV, and mostly by under 0.01, so a shift of under 0.1 eV means little. Searching 47 defects again, with three times the random moves, found a state that was over 0.1 eV lower at 5 of their 154 stable charges (3%), all in oxides.", "notes": ["In our tests on a few gas molecules, the frozen core of this PAW file for P made P 2p shifts about 8% larger than all-electron ΔSCF's in PySCF.", "In our tests on a few gas molecules, this PAW file for Hf, with its frozen core, made Hf 4f shifts from the HfO₂ molecule's line about 0.3 eV (19%) larger than all-electron ΔSCF's in PySCF."], "lines": [{"line": "P 2p", "atom": "P1", "which": "the defect's own P", "neighbours_in_r²SCAN": "1 O at 1.78 Å and 3 Hf at 2.48 to 2.56 Å", "Bader_charge_in_r²SCAN_e": -0.27, "against": "the line of P_Hf(+1) in the same crystal", "shift_eV": {"r²SCAN": -5.73, "HSE06": -5.73, "PBEsol": -5.18}, "agreement_between_methods": "The three methods agree on the sign. They span 0.55 eV, or 10% of their mean size.", "parts_in_r²SCAN_eV": {"initial_state": -4.7, "screening": -1.03}, "alignment_and_images_included_in_r²SCAN_eV": 0.14, "reference_sites_in_r²SCAN": [{"neighbours": "4 O at 1.54 to 1.60 Å", "Bader_charge_e": 3.69}]}, {"line": "Hf 4f", "atom": "Hf4", "which": "the Hf whose bonds the defect changes most, or one of several such, which is on or near a site of its own, 2.3 Å from the nearest part of the defect", "neighbours_in_r²SCAN": "6 O at 2.04 to 2.23 Å and 1 P at 2.48 Å", "Bader_charge_in_r²SCAN_e": 2.48, "against": "the line of Hf in the perfect crystal", "shift_eV": {"r²SCAN": -0.25, "HSE06": -0.24, "PBEsol": -0.22}, "agreement_between_methods": "The three methods agree on the sign. They span 0.03 eV, or 13% of their mean size.", "parts_in_r²SCAN_eV": {"initial_state": 0.1, "screening": -0.35}, "alignment_and_images_included_in_r²SCAN_eV": 0.26, "reference_sites_in_r²SCAN": [{"neighbours": "7 O at 2.04 to 2.25 Å", "Bader_charge_e": 2.65}]}, {"line": "O 1s", "atom": "O2", "which": "the O whose bonds the defect changes most, or one of several such, which is on or near a site of its own, 1.8 Å from the nearest part of the defect", "neighbours_in_r²SCAN": "1 P at 1.78 Å and 3 Hf at 2.11 to 2.23 Å", "Bader_charge_in_r²SCAN_e": -1.37, "against": "the line of O on the same kind of site in the perfect crystal", "shift_eV": {"r²SCAN": 1.58, "HSE06": 1.59, "PBEsol": 1.52}, "shift_from_the_mean_line_of_all_its_sites_eV": {"r²SCAN": 1.34, "HSE06": 1.33, "PBEsol": 1.28}, "agreement_between_methods": "The three methods agree on the sign. They span 0.07 eV, or 4% of their mean size.", "parts_in_r²SCAN_eV": {"initial_state": 1.75, "screening": -0.17}, "alignment_and_images_included_in_r²SCAN_eV": 0.26, "reference_sites_in_r²SCAN": [{"share": 0.5, "neighbours": "4 Hf at 2.14 to 2.25 Å", "Bader_charge_e": -1.35, "shift_from_the_mean_eV": 0.24}, {"is_this_atom's": true, "share": 0.5, "neighbours": "3 Hf at 2.04 to 2.14 Å", "Bader_charge_e": -1.29, "shift_from_the_mean_eV": -0.24}]}], "structure_in_r²SCAN": {"shape": "One P lies between the sites, with 1 O at 1.78 Å and 3 Hf at 2.48 to 2.56 Å. A 3-fold site of O is empty, 1.31 Å from the P. The empty site of O is of kind 2 of 2, which has 3 Hf at 2.04 to 2.14 Å in the perfect crystal.", "largest_force_eV_per_Å": 0.02, "triplet_above_the_closed_shell_at_this_structure_and_k_point_eV": 2.23, "nearest_and_most_shifted_atoms": {"columns": "atom, x, y and z (Å from the defect's middle), Bader charge (e), and initial-state shift (eV; Hf 4f, O 1s and P 2p) from its own site in the perfect crystal, or for one of the defect's own atoms from its reference", "rows": ["P1 -0.109 0.213 0.608 -0.27 -4.70", "O2 -0.228 -1.035 1.866 -1.37 +1.75", "Hf3 -0.668 0.476 -2.565 +2.61 +0.44", "Hf4 -1.239 -1.930 0.091 +2.48 +0.10", "Hf5 2.090 0.923 -0.298 +2.50 -0.02", "O6 1.100 1.421 -2.132 -1.31 +0.36", "O7 -2.102 -0.739 -1.532 -1.36 +0.47", "Hf8 -1.539 0.529 2.703 +2.57 +0.14", "O9 0.822 2.595 0.260 -1.29 +0.02", "O10 0.515 -1.082 -3.127 -1.31 +0.28", "O11 0.638 -2.784 0.325 -1.31 +0.27", "O12 0.194 1.605 3.037 -1.28 +0.19", "O13 -2.736 -0.674 1.128 -1.35 +0.11", "O14 2.580 -0.621 1.073 -1.34 +0.28", "O15 -1.650 1.948 -1.280 -1.35 +0.34", "O16 -2.247 2.005 1.327 -1.34 +0.08", "O17 3.038 1.921 1.303 -1.34 +0.38", "O18 -1.770 -3.286 -1.341 -1.34 +0.38", "O19 -2.174 -3.309 1.324 -1.34 +0.48", "O20 -1.279 1.901 -3.915 -1.34 +0.41"]}, "references": {"P_Hf(+1)": "One P lies 0.67 Å from a 7-fold site of Hf, with 4 O at 1.54 to 1.60 Å. Of the host's other atoms, these have drawn apart: Hf–O from 2.24 to 3.00 Å."}, "primitive_cell_Å": ["5.1136 0.0000 -0.0068", "0.0000 5.1816 0.0000", "-0.8647 0.0000 5.2237"], "supercell_matrix": [[-1, 2, -1], [1, 2, 1], [2, -1, -1]], "nearest_image_Å": 12.4}, "run_times": ["r²SCAN relaxation in VASP, with core levels and a triplet's single point, 2 runs (144 atoms): 577 to 1,447 s each on 16 vCPUs (AMD EPYC, Intel Xeon).", "r²SCAN relaxation of the perfect cell in VASP, with core levels and Bader charges (144 atoms): 341 s on 16 vCPUs (AMD EPYC).", "r²SCAN single point in VASP, and its Bader charges in critic2, 3 runs (144 atoms): 274 to 434 s each on 16 vCPUs (AMD EPYC).", "r²SCAN single points without a core hole and with each, in VASP, from a semilocal warm-up, 4 runs (144 atoms): 465 to 1,306 s each on 16 vCPUs (AMD EPYC, Intel Xeon).", "HSE06 single point without a core hole, in VASP, from a semilocal warm-up, 3 runs (144 atoms): 1,096 to 2,183 s each on 16 vCPUs (AMD EPYC, Intel Xeon).", "HSE06 single point with a core hole, in VASP, from a semilocal warm-up, 7 runs (144 atoms): 1,109 to 2,166 s each on 16 vCPUs (AMD EPYC, Intel Xeon).", "PBEsol single points without a core hole and with each, in VASP, from a semilocal warm-up, 4 runs (144 atoms): 176 to 575 s each on 16 vCPUs (AMD EPYC).", "PBEsol single point without a core hole, in VASP, from a semilocal warm-up (144 atoms): 222 s on 16 vCPUs (AMD EPYC)."]}